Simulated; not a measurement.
{"formula": "Sr2Pd2Sn", "space_group": "Fdd2", "property": "optical response and colour of a metal", "method": {"name": "r²SCAN", "program": "dft", "known_error": "In our tests on 21 metals, its reflectance near 633 nm missed the measured one by 4 percentage points in the median, but by 19 to 28 in copper, TiN and AuAl₂, and in an earlier test by 38 in VN."}, "notes": ["The spectrum is that of independent particles, without local fields or spin–orbit coupling. The free electrons' damping isn't calculated, but taken as 0.1 eV. The transitions between bands are smeared by 0.1 eV, and their lifetimes, which would smooth peaks and dips, are left out.", "A reflectance is a flat surface's at normal incidence, and the colour is that of its mirror reflection in daylight. They and ε are means over polarisations. The film is free-standing and has that mean ε, and the sunlight is AM1.5G. The sphere is far smaller than the wavelength, and a value for a range is a mean over photon energy."], "caution": "Some of these results are doubtful; see the notes after them.", "values": {"unscreened_plasma_energy_of_free_electrons_eV": null, "polarisation_of_plasmon_and_onset": "none, as they are those of the mean ε", "lowest_plasmon_eV": null, "interband_onset_eV": null, "reflectance_percent": {"450 nm": 47, "550 nm": 53, "633 nm": 60, "650 nm": 61}, "permittivity_at_633_nm": {"ε1": -6.4, "ε2": 15}, "interband_ε2": {"0.5 eV": 39, "0.75 eV": 37, "1 eV": 48, "1.25 eV": 34, "1.5 eV": 27, "2 eV": 14, "3 eV": 7.4, "5 eV": 4.8}, "plasmonic_quality_−ε1/ε2_at_633_nm": 0.43, "colour_CIELAB": {"L*": 78, "a*": 3, "b*": 7, "C*": 8}, "sunlight_absorbed_by_an_opaque_piece_percent": 43, "daylight_through_a_10_nm_film_percent": 36, "width_of_hyperbolic_range_eV": 0.0, "absorption_of_a_small_sphere_in_water_um2_per_um3": {"400 to 700 nm": 26, "700 to 1350 nm": 4.4}, "mean_interband_ε2_from_800_to_2500_nm": 38}, "structure": {"cell": {"a": 10.605, "b": 16.4, "c": 5.961}, "sites": [["Sr", "16b", 0.082, 0.2018, 0], ["Pd", "16b", 0.0858, 0.1254, 0.5037], ["Sn", "8a", 0, 0, 0.2532]], "relaxed_in": "r²SCAN", "starting_structure": "a calculated one, made by putting other elements into a structure from the Materials Project or the Crystallography Open Database and relaxing it with the learned potential PET-OMat"}, "ground_state": {"method": "r²SCAN", "program": "dft", "energy_above_hull_meV_per_atom": 0, "magnetic_order": "none"}, "notes_on_the_results": {"notes": ["In this method it is a semimetal, whose few free carriers depend on how the Fermi level is smeared. Their plasma energy comes out about 1.0 eV (0.8 along a, 1.3 along b and 0.8 along c), which is too rough to count as a value, and the plasmon gets none either.", "Up to 8 eV, the mean ε₂ of the transitions between bands has a local peak of 48 at 1.0 eV. It is already over 1 at 0.3 eV, the lowest energy that is looked at, so no onset is given.", "At 633 nm, by axis, ε is −4.4 + 15i along a, −11 + 12i along b and −3.7 + 18i along c. Depending on the polarisation, it reflects 55% along a, 68% along b and 56% along c, a contrast of 13 points.", "The absorption of a small sphere of it in water has no strong, clear peak between 0.5 and 5 eV, but rises to 81 μm² per μm³ by 5 eV. The sphere's plasmon needs ε₁ near −3.5 and a small ε₂.", "From 2.69 eV to 4.40 eV, ε₁ is negative for one polarisation and positive for another, and that is the widest of several such stretches. But to count as hyperbolic it has to be larger in size than ε₂ in both, and no such range is 0.05 eV wide. Within that stretch it comes nearest at 3.52 eV, where ε is −1.9 + 5.4i along a, −1.6 + 5.0i along b and 0.96 + 7.0i along c.", "The remaining notes are on the crystal's structure and ground state.", "Learned potentials relaxed some other structures of this formula and put them higher, and DFT didn't calculate them, so one may still be lower."]}, "run_times": {"this_property": ["r²SCAN single point with independent-particle optics (10 atoms, 240 k-points, 112 empty bands, k·p interpolation between the k-points): 66 min on 4 vCPUs (AMD EPYC)."]}}